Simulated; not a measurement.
{"formula": "Sr2CeTcO6", "space_group": "P2_1/c", "property": "relaxed structure and formation energy", "method": {"name": "r²SCAN", "program": "dft", "known_error": "On oxides and halides in our tests, it missed measured formation enthalpies by 0.07 eV per atom and volumes by 1% on average. Its competing phases and elements may have used any of our builds. Put on one zero, their energies agreed within 0.13 meV per atom in nine of ten, but about one magnetic run in fifty ended in another state."}, "notes": ["A learned potential took the relaxation's first steps, and DFT finished it. No distortion of lower symmetry was looked for, except any that an order of spins or orbitals brings, so the crystal may be unstable against one.", "The hull is built from a list of measured and predicted phases of these elements, in the same method. Most of those were relaxed by a learned potential and then loosely by DFT, which in a few left the potential's cell as it was.", "In our tests the cohesive energies of 22 transition metals missed by 0.4 eV per atom on average, and a compound carries its elements' errors in proportion.", "The density takes Tc's mass number as 98.", "A label such as O1 counts that element's sites, in the structure's order.", "The formation energy is relative to fcc Sr (ferromagnetic in r²SCAN, unlike the real metal; the moments lower that metal by about 8 meV per Sr atom), fcc Ce, hcp Tc and O₂ molecules.", "Our list of phases has no other structure of this formula, so none was compared.", "Technetium has no stable isotope, so this crystal is radioactive.", "r²SCAN can choose the wrong magnetic order, or give one to a crystal that really has none."], "caution": "Some of these results are doubtful; see the notes after them.", "values": {"formation_energy_eV_per_atom": -2.916, "energy_above_hull_meV_per_atom": 34, "cohesive_energy_eV_per_atom": 6.0, "band_gap_eV": 0.99, "gap_is_direct": true, "least_direct_gap_eV": 0.99, "density_g_per_cm3": 5.95, "volume_Å3_per_atom": 14.22, "magnetic_order": "antiferromagnetic", "kind_of_order_is_decided_in_this_method": true, "net_moment_μB_per_formula_unit": 0.0, "dimensions_of_bonding": 3, "is_polar": false, "nearest_neighbours_Å": {"Tc–O": 2.02, "Ce–O": 2.23, "Sr–O": 2.53}, "neighbours": {"Sr": "8 O at 2.53 to 2.95 Å [2 more O at 3.35 Å]", "Ce": "6 O (4 at 2.23 and 2 at 2.24 Å) [CeO₆ octahedron]", "Tc": "6 O at 2.02 Å [TcO₆ octahedron]", "O1": "1 Tc at 2.02 Å, 1 Ce at 2.23 Å and 2 Sr at 2.53 and 2.64 Å", "O2": "1 Tc at 2.02 Å, 1 Ce at 2.23 Å and 3 Sr (1 at 2.55, 1 at 2.78 and 1 at 2.95 Å)", "O3": "1 Tc at 2.02 Å, 1 Ce at 2.24 Å and 3 Sr (1 at 2.55, 1 at 2.79 and 1 at 2.91 Å)"}, "shortest_distances_of_other_pairs_Å": {"Sr–Tc": 3.41, "Sr–Ce": 3.42}, "lowest_mixture_of_other_formulas": [{"formula": "Sr2TcO4", "space_group": "I4/mmm", "share_of_atoms": 0.7, "formation_energy_eV_per_atom": -2.622, "structure_is_from": "the Materials Project"}, {"formula": "CeO2", "space_group": "Fm-3m", "share_of_atoms": 0.3, "formation_energy_eV_per_atom": -3.718, "structure_is_from": "the Materials Project"}], "energy_above_that_mixture_meV_per_atom": 34}, "structure": {"cell": {"a": 5.831, "b": 5.897, "c": 10.084, "beta": 124.92}, "sites": [["Sr", "4e", 0.2606, 0.0385, 0.7509], ["Ce", "2a", 0, 0, 0], ["Tc", "2d", 0.5, 0, 0.5], ["O", "4e", 0.1827, 0.0226, 0.2638], ["O", "4e", 0.2679, 0.6997, 0.0426], ["O", "4e", 0.3471, 0.2239, 0.0435]], "relaxed_in": "r²SCAN", "before_relaxation": {"source": "a calculated one from the Alexandria database", "space_group": "P2_1/c", "cell": {"a": 5.87, "b": 5.955, "c": 10.162, "beta": 124.87}, "sites": [["Sr", "4e", 0.2608, 0.0396, 0.7507], ["Ce", "2a", 0, 0, 0], ["Tc", "2d", 0.5, 0, 0.5], ["O", "4e", 0.1817, 0.0239, 0.2635], ["O", "4e", 0.2675, 0.6997, 0.0429], ["O", "4e", 0.3476, 0.2235, 0.0441]]}}, "notes_on_the_results": {"notes": ["Through its 8 O, Sr shares faces with 1 Ce and 1 Tc, edges with 4 Sr, 2 Ce and 2 Tc, and corners with 6 Sr, 1 Ce and 1 Tc. Through its 6 O, Ce shares faces with 2 Sr, edges with 4 Sr, and corners with 2 Sr and 6 Tc. Through its 6 O, Tc shares faces with 2 Sr, edges with 4 Sr, and corners with 2 Sr and 6 Ce.", "The band gap is direct, at the zone-boundary point k = (0.5, 0.5, 0). The conduction bands are as low at the zone-boundary point k = (0.5, 0, 0), to within 0.01 eV. Here k is in the reciprocal axes of the conventional cell.", "Without a U, the gap in r²SCAN of a compound with moments on an open d shell can be several times too narrow."]}, "run_times": {"relaxation_and_ground_state": ["The learned potential PET-MAD, first guess at the structure, which DFT may not use (20 atoms): 13 s on 4 vCPUs (AMD EPYC).", "r²SCAN single point, 2 runs (20 atoms): 23 s (72 k-points, light settings) and 31 s (36 k-points, spin-polarised) on 4 vCPUs (Intel Xeon).", "r²SCAN single point, 12 runs (spin-polarised): from 13 s (20 atoms, 64 k-points, light settings) to 37 s (40 atoms, 32 k-points, light settings) on 16 vCPUs, summing to 5.2 min.", "r²SCAN relaxation (20 atoms, 72 k-points, spin-polarised, 6 steps): 29 s on 16 vCPUs (Intel Xeon).", "r²SCAN single point with band energies, 2 runs (20 atoms, 150 k-points, spin-polarised): 56 s (bands at 46 k-points) and 82 s (bands at 243 k-points) on 16 vCPUs (Intel Xeon).", "Together these used 2.2 vCPU-hours."]}}